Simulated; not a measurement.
{"material": "Ni₂Si on GaN(000-1)", "family": "contacts to nitride semiconductors", "design": {"semiconductor": "GaN", "face": "(000-1)", "contact": "Ni2Si"}, "name": "Ni₂Si on GaN(000-1)", "semiconductor": "GaN", "semiconductor_face": "(000-1)", "contact": "Ni2Si", "contact_structure": "Co₂Si type", "contact_space_group": "Pnma", "spin": "none, so any magnetic order is left out", "terminating_element": null, "segregated_element": null, "method": "Periodic cells of alternating semiconductor and contact, each with two interfaces and its own orientation of the contact, which takes the strain. The learned potential PET-MAD chose each cell's endings and arrangement. Our DFT code then relaxed all but the semiconductor's middle in r²SCAN (PAW, 480 eV). A barrier joins r²SCAN's Fermi level to the bulk's HSE06 band edges through the electrostatic potential in that middle, with spin–orbit coupling in the valence edge. It is the named face's, and the interface energy is the mean of that face's and the opposite one's. The interface energy is against the bulk semiconductor and the strained contact, whose strain energy is the learned potential's, at the chemical potentials given, which are in the middle of any range that is left free, and against the pure element for any added atoms. That with no reservoir has each cell at the potentials that favour it least, of those that the two crystals allow. A relaxation has settled once its forces are under 0.12 eV/Å and the next step promises under 0.03 eV, or once they are under 0.35 eV/Å and two steps have gained under 0.03 eV.", "check_against_measurements": {"summary": "This method failed its comparison with measurements on such contacts. Against published electron barriers of 13 contacts on GaN and AlN, it was 1.16 eV off (root mean square), though studies of n-type and p-type layers differ by more than that among themselves. Within one study, the difference between two contacts was 1.00 eV off, which is worse than the 0.42 eV of predicting none. AlGaN₂, BN, most compounds and interface energies are unchecked. That comparison came before the search was made to favour stoichiometric faces, and a rerun of most of its cases was still worse than predicting none. The calculated gaps of GaN and AlN are 3.15 and 5.61 eV, against a measured 3.43 (Liu et al., MRS Proceedings) and 6.02 (Physical Review B 82, 075208, 2010). So these values are this method's, and aren't known to be a real contact's.", "properties": {}}, "notes": ["with one cell, the barrier is that of the arrangement found, and another search could give a different one", "on this polar face the barrier is rough, as the potential's slope in the semiconductor's middle is followed in a straight line to the face", "every interface is clean and at 0 K; the search lets the outer 3 to 4 Å of each crystal mix, which for a reactive metal can take up most or all of the contact, as that may be only 11 Å thick", "the search is short and can miss the lowest arrangement, and the barriers have no image lowering or band bending", "the k-mesh is shifted to leave out the zone's centre, so states at a band's very edge aren't sampled; a negative barrier means that the Fermi level lies in the band, and its size is rough", "VASP supplied the band edges' small steps from the k-mesh to the true extrema, and the spin–orbit shift", "in choosing the cells, any more or less N than a stoichiometric face has was priced at whichever end of the semiconductor's range of chemical potentials favours it least", "the search could add or remove outer atoms, so the element that meets the contact needn't be the one that usually ends this face"], "electron_barrier_eV": 0.89, "hole_barrier_eV": 2.26, "hse06_band_gap_eV": 3.15, "interface_energy_J_per_m2": 2.12, "interface_energy_with_no_reservoir_J_per_m2": 2.2, "values_are": "means over the cells", "cells_without_a_result": 0, "barrier_standard_error_eV": 0.27, "barrier_standard_error_is": "from the 0.27 eV by which such a contact's cells usually scatter", "chemical_potentials_against_the_elements_eV": {"Ga": -0.65, "N": -0.65, "Ni": -0.4, "Si": -0.79}, "cells": [{"contact_face": "(001)", "contact_strains_percent": [3.7, -6.9], "area_angstrom2": 70.4, "formula": "Ga72N72Ni70Si36", "electron_barrier_eV": 0.89, "hole_barrier_eV": 2.26, "interface_energy_J_per_m2": 2.12, "rough_electron_barrier_at_the_opposite_face_eV": 0.92, "k_mesh": [4, 2, 1], "largest_force_eV_per_angstrom": 0.093, "relaxation_settled": true, "thickest_mixed_layer_angstrom": 0.0, "contact_atoms": 106, "contact_atoms_over_3.6_angstrom_from_the_semiconductors": 79, "structure_from_the_learned_potential": {"lattice_angstrom": [[-3.188, 5.523, 0.0], [-7.971, -8.284, 0.0], [-1.749, -2.275, 39.77]], "species": ["Ni", "Ni", "Ni", "Ni", "Si", "Si", "Si", "Si", "Ni", "Ni", "Ni", "Ni", "Si", "Ni", "Ni", "Si", "Ni", "Si", "Si", "Ni", "Ni", "Ni", "Ni", "Ni", "Ga", "Ga", "Ga", "Ga", "Ga", "Ga", "Ga", "Ga", "N", "N", "N", "N", "N", "N", "N", "N", "Ga", "Ga", "Ga", "Ga", "Ga", "Ga", "Ga", "Ga", "N", "N", "N", "N", "N", "N", "N", "N", "Ga", "Ga", "Ga", "Ga", "Ga", "Ga", "Ga", "Ga", "N", "N", "N", "N", "N", "N", "N", "N", "Ga", "Ga", "Ga", "Ga", "Ga", "Ga", "Ga", "Ga", "N", "N", "N", "N", "N", "N", "N", "N", "Ga", "Ga", "Ga", "Ga", "Ga", "Ga", "Ga", "Ga", "N", "N", "N", "N", "N", "N", "N", "N", "Ga", "Ga", "Ga", "Ga", "Ga", "Ga", "Ga", "Ga", "N", "N", "N", "N", "N", "N", "N", "N", "Ga", "Ga", "Ga", "Ga", "Ga", "Ga", "Ga", "Ga", "N", "N", "N", "N", "N", "N", "N", "N", "Ga", "Ga", "Ga", "Ga", "Ga", "Ga", "Ga", "Ga", "N", "N", "N", "N", "N", "N", "N", "N", "Ga", "Ga", "Ga", "Ga", "Ga", "Ga", "Ga", "Ga", "N", "N", "N", "N", "N", "N", "N", "N", "Ni", "Ni", "Si", "Si", "Si", "Si", "Ni", "Ni", "Ni", "Ni", "Ni", "Ni", "Ni", "Ni", "Si", "Si", "Si", "Si", "Ni", "Ni", "Ni", "Ni", "Ni", "Ni", "Ni", "Ni", "Si", "Si", "Si", "Si", "Ni", "Ni", "Ni", "Ni", "Ni", "Ni", "Ni", "Ni", "Si", "Si", "Si", "Si", "Ni", "Ni", "Ni", "Ni", "Ni", "Ni", "Ni", "Ni", "Si", "Si", "Si", "Si", "Ni", "Ni", "Ni", "Ni", "Ni", "Ni", "Ni", "Ni", "Si", "Si", "Si", "Si", "Ni", "Ni", "Ni", "Ni", "Ni", "Ni", "Ni", "Ni", "Si", "Si", "Si", "Si", "Ni", "Ni", "Ni", "Ni"], "cartesian_positions_angstrom": [[-7.534, -7.162, -15.472], [-6.357, -3.626, -15.479], [-5.143, -0.153, -15.459], [-3.906, 3.048, -15.373], [-8.006, -4.956, -14.819], [-5.824, 2.122, -14.657], [-6.866, -1.437, -14.596], [-1.1, -0.352, -14.503], [-10.013, -3.877, -14.551], [-3.051, 0.655, -14.459], [-4.641, -2.491, -14.208], [-8.945, -0.528, -14.164], [-2.227, 2.499, -13.471], [-8.133, -2.973, -13.387], [-6.785, 0.554, -13.306], [-4.656, -0.416, -13.175], [-2.637, -1.493, -13.11], [-6.001, -4.037, -13.116], [-10.315, -2.105, -13.114], [-4.449, 1.873, -12.948], [-7.854, -5.504, -12.688], [-3.457, 4.146, -12.595], [-1.465, 0.755, -12.395], [-6.216, -1.846, -12.355], [-8.018, -2.781, -10.864], [-6.376, 0.077, -10.811], [-4.793, 2.808, -10.779], [-3.217, -0.03, -10.734], [-1.584, 2.735, -10.701], [-6.38, -5.532, -10.676], [-4.768, -2.767, -10.652], [-7.948, -8.293, -10.567], [-6.407, -1.82, -10.133], [-7.98, -4.589, -10.065], [-3.161, 3.654, -10.025], [-4.784, 0.939, -10.074], [-4.787, -4.605, -10.067], [-1.623, 0.895, -10.03], [-3.196, -1.851, -10.037], [-9.534, -1.841, -10.035], [-4.785, 0.922, -8.113], [-6.385, -1.836, -8.123], [-7.972, -4.598, -8.088], [-4.779, -4.608, -8.09], [-3.186, -1.844, -8.077], [-9.546, -1.845, -8.076], [-3.184, 3.663, -8.058], [-1.606, 0.913, -8.048], [-11.154, -2.766, -7.469], [-4.794, -2.762, -7.488], [-9.556, -5.529, -7.454], [-6.377, -5.523, -7.474], [-6.377, -0.005, -7.483], [-7.959, -2.764, -7.467], [-4.786, 2.754, -7.459], [-3.201, -0.004, -7.46], [-7.964, -2.76, -5.502], [-6.376, -0.002, -5.512], [-4.785, 2.757, -5.499], [-6.374, -5.522, -5.505], [-4.787, -2.761, -5.512], [-3.194, -0.002, -5.497], [-9.561, -5.523, -5.49], [0.004, -0.002, -5.499], [-9.562, -1.841, -4.88], [-4.781, -4.602, -4.884], [-3.193, -1.844, -4.879], [-7.968, -4.602, -4.876], [-6.375, -1.839, -4.878], [-4.786, 0.918, -4.875], [-3.189, 3.679, -4.877], [-1.594, 0.916, -4.878], [-9.565, -1.841, -2.917], [-4.783, -4.602, -2.917], [-3.188, -1.841, -2.917], [-7.971, -4.602, -2.917], [-6.377, -1.841, -2.917], [-4.783, 0.92, -2.917], [-3.188, 3.682, -2.917], [-1.594, 0.92, -2.917], [-7.971, -2.761, -2.277], [-6.377, 0.0, -2.277], [-4.783, 2.761, -2.277], [-6.377, -5.522, -2.277], [-4.783, -2.761, -2.277], [-3.188, 0.0, -2.277], [-9.565, -5.522, -2.277], [0.0, 0.0, -2.277], [-7.971, -2.761, -0.32], [-6.377, 0.0, -0.32], [-4.783, 2.761, -0.32], [-6.377, -5.522, -0.32], [-4.783, -2.761, -0.32], [-3.188, 0.0, -0.32], [-9.565, -5.522, -0.32], [0.0, 0.0, -0.32], [-9.565, -1.841, 0.32], [-4.783, -4.602, 0.32], [-3.188, -1.841, 0.32], [-7.971, -4.602, 0.32], [-6.377, -1.841, 0.32], [-4.783, 0.92, 0.32], [-3.188, 3.682, 0.32], [-1.594, 0.92, 0.32], [-9.565, -1.841, 2.277], [-4.783, -4.602, 2.277], [-3.188, -1.841, 2.277], [-7.971, -4.602, 2.277], [-6.377, -1.841, 2.277], [-4.783, 0.92, 2.277], [-3.188, 3.682, 2.277], [-1.594, 0.92, 2.277], [-7.971, -2.761, 2.917], [-6.377, 0.0, 2.917], [-4.783, 2.761, 2.917], [-6.377, -5.522, 2.917], [-4.783, -2.761, 2.917], [-3.188, 0.0, 2.917], [-9.565, -5.522, 2.917], [0.0, 0.0, 2.917], [-7.978, -2.76, 4.865], [-6.378, -0.002, 4.858], [-4.772, 2.764, 4.863], [-6.384, -5.517, 4.869], [-4.78, -2.761, 4.862], [-3.181, 0.007, 4.863], [-9.563, -5.516, 4.865], [0.002, -0.0, 4.869], [-9.571, -1.837, 5.518], [-4.783, -4.605, 5.5], [-3.179, -1.837, 5.494], [-7.98, -4.596, 5.531], [-6.383, -1.845, 5.498], [-4.784, 0.92, 5.498], [-3.182, 3.683, 5.536], [-1.585, 0.93, 5.518], [-6.391, -1.852, 7.436], [-3.165, -1.834, 7.429], [-4.786, 0.915, 7.435], [-1.572, 0.948, 7.461], [-9.577, -1.822, 7.461], [-4.78, -4.608, 7.442], [-7.998, -4.594, 7.486], [-3.17, 3.671, 7.492], [-4.772, -2.749, 8.033], [-3.171, 0.018, 8.051], [-6.371, -0.023, 8.083], [-6.388, -5.503, 8.095], [-4.775, 2.746, 8.104], [-8.0, -2.743, 8.125], [-11.155, -2.763, 8.138], [-1.596, 2.756, 8.204], [-3.141, 0.029, 9.964], [-4.708, -2.748, 9.956], [-6.412, -0.063, 10.026], [-6.385, -5.397, 10.039], [-4.816, 2.74, 10.048], [-0.028, 0.022, 10.079], [-8.058, -2.763, 10.072], [-9.539, -5.56, 10.219], [-4.739, -4.584, 10.579], [-3.164, -1.8, 10.613], [-4.789, 0.853, 10.644], [-6.392, -1.936, 10.657], [-9.607, -1.727, 10.749], [-3.212, 3.671, 10.768], [-7.986, -4.553, 10.763], [-1.58, 0.868, 10.857], [-2.717, -0.805, 12.266], [-4.357, -3.899, 12.325], [-6.198, -2.52, 12.331], [-4.801, 0.601, 12.409], [-6.787, -6.893, 12.456], [-3.581, 3.808, 12.5], [-7.637, -4.48, 12.704], [-0.986, 0.747, 12.893], [-6.57, -0.557, 13.349], [-5.438, 2.61, 13.378], [-4.446, -1.752, 13.649], [-3.229, 1.686, 13.673], [-5.626, -5.329, 13.717], [-10.028, -3.213, 13.756], [-9.381, -5.371, 13.951], [-8.28, -1.914, 14.353], [-2.763, -0.433, 14.493], [-3.981, -3.93, 14.577], [-6.293, -3.02, 14.615], [-7.505, -6.391, 14.713], [-3.941, 3.999, 14.784], [-5.051, 0.528, 14.827], [-2.866, -2.346, 15.759], [-1.673, 1.187, 15.6], [-7.226, -0.362, 15.734], [-8.402, -3.922, 15.503], [-3.965, 2.093, 15.996], [-10.819, -2.742, 16.001], [-5.155, -1.445, 15.918], [-6.348, -4.89, 15.975], [-4.707, -3.552, 16.794], [-3.502, -0.054, 16.765], [-9.075, -1.549, 16.718], [-2.299, 3.405, 16.754], [-5.712, 0.954, 17.235], [-1.327, -1.126, 17.252], [-6.891, -2.551, 17.137], [-8.072, -5.984, 17.209], [-2.97, -2.454, 18.081], [-1.777, 1.027, 17.984], [-7.35, -0.406, 18.039], [-8.541, -3.83, 17.946], [-3.845, 2.082, 18.314], [-10.615, -2.763, 18.313], [-5.059, -1.367, 18.267], [-6.234, -4.829, 18.305], [-4.128, -3.991, 19.258], [-2.949, -0.5, 19.214], [-8.504, -1.929, 19.221], [-1.729, 2.95, 19.212], [-5.025, 0.555, 19.504], [-3.812, 4.005, 19.521], [-6.211, -2.894, 19.482], [-7.386, -6.348, 19.512], [-5.472, 2.696, 20.365], [-1.075, 0.633, 20.28], [-6.669, -0.781, 20.334], [-7.852, -4.21, 20.317], [-3.267, 1.659, 20.75], [-10.045, -3.17, 20.771], [-4.48, -1.808, 20.745], [-5.662, -5.247, 20.767], [-4.031, -3.92, 21.608], [-2.821, -0.508, 21.539], [-8.407, -1.852, 21.587], [-9.564, -5.305, 21.554], [-5.147, 0.505, 21.833], [-3.94, 4.002, 21.852], [-6.324, -2.945, 21.857], [-7.488, -6.399, 21.863], [-2.883, -2.4, 22.862], [-1.625, 1.008, 22.698], [-7.266, -0.335, 22.802], [-8.429, -3.756, 22.8], [-3.982, 2.042, 22.965], [-10.746, -2.783, 23.128], [-5.162, -1.417, 23.046], [-6.36, -4.859, 23.108], [-4.683, -3.639, 23.936], [-3.473, -0.083, 23.836], [-9.134, -1.498, 23.971], [-2.295, 3.364, 23.813]]}, "structure_relaxed_in_r2scan": {"lattice_angstrom": [[-3.188, 5.523, 0.0], [-7.971, -8.284, 0.0], [-1.743, -2.28, 39.796]], "species": ["Ni", "Ni", "Ni", "Ni", "Si", "Si", "Si", "Si", "Ni", "Ni", "Ni", "Ni", "Si", "Ni", "Ni", "Si", "Ni", "Si", "Si", "Ni", "Ni", "Ni", "Ni", "Ni", "Ga", "Ga", "Ga", "Ga", "Ga", "Ga", "Ga", "Ga", "N", "N", "N", "N", "N", "N", "N", "N", "Ga", "Ga", "Ga", "Ga", "Ga", "Ga", "Ga", "Ga", "N", "N", "N", "N", "N", "N", "N", "N", "Ga", "Ga", "Ga", "Ga", "Ga", "Ga", "Ga", "Ga", "N", "N", "N", "N", "N", "N", "N", "N", "Ga", "Ga", "Ga", "Ga", "Ga", "Ga", "Ga", "Ga", "N", "N", "N", "N", "N", "N", "N", "N", "Ga", "Ga", "Ga", "Ga", "Ga", "Ga", "Ga", "Ga", "N", "N", "N", "N", "N", "N", "N", "N", "Ga", "Ga", "Ga", "Ga", "Ga", "Ga", "Ga", "Ga", "N", "N", "N", "N", "N", "N", "N", "N", "Ga", "Ga", "Ga", "Ga", "Ga", "Ga", "Ga", "Ga", "N", "N", "N", "N", "N", "N", "N", "N", "Ga", "Ga", "Ga", "Ga", "Ga", "Ga", "Ga", "Ga", "N", "N", "N", "N", "N", "N", "N", "N", "Ga", "Ga", "Ga", "Ga", "Ga", "Ga", "Ga", "Ga", "N", "N", "N", "N", "N", "N", "N", "N", "Ni", "Ni", "Si", "Si", "Si", "Si", "Ni", "Ni", "Ni", "Ni", "Ni", "Ni", "Ni", "Ni", "Si", "Si", "Si", "Si", "Ni", "Ni", "Ni", "Ni", "Ni", "Ni", "Ni", "Ni", "Si", "Si", "Si", "Si", "Ni", "Ni", "Ni", "Ni", "Ni", "Ni", "Ni", "Ni", "Si", "Si", "Si", "Si", "Ni", "Ni", "Ni", "Ni", "Ni", "Ni", "Ni", "Ni", "Si", "Si", "Si", "Si", "Ni", "Ni", "Ni", "Ni", "Ni", "Ni", "Ni", "Ni", "Si", "Si", "Si", "Si", "Ni", "Ni", "Ni", "Ni", "Ni", "Ni", "Ni", "Ni", "Si", "Si", "Si", "Si", "Ni", "Ni", "Ni", "Ni"], "cartesian_positions_angstrom": [[-7.575, -7.166, -15.476], [-6.393, -3.624, -15.455], [-5.168, -0.181, -15.451], [-3.926, 2.992, -15.38], [-8.044, -4.956, -14.862], [-5.846, 2.096, -14.672], [-6.901, -1.458, -14.621], [-1.127, -0.417, -14.562], [-10.032, -3.888, -14.61], [-3.055, 0.634, -14.512], [-4.66, -2.51, -14.228], [-8.961, -0.547, -14.228], [-2.236, 2.488, -13.501], [-8.122, -3.011, -13.4], [-6.789, 0.512, -13.321], [-4.648, -0.429, -13.191], [-2.662, -1.505, -13.152], [-5.993, -4.092, -13.124], [-10.29, -2.166, -13.16], [-4.44, 1.842, -12.97], [-7.835, -5.591, -12.754], [-3.47, 4.118, -12.655], [-1.444, 0.724, -12.495], [-6.204, -1.879, -12.391], [-8.015, -2.758, -10.86], [-6.385, 0.073, -10.83], [-4.77, 2.807, -10.807], [-3.202, -0.026, -10.748], [-1.565, 2.732, -10.726], [-6.414, -5.494, -10.725], [-4.781, -2.747, -10.643], [-7.961, -8.305, -10.617], [-6.41, -1.802, -10.099], [-7.996, -4.557, -10.043], [-3.146, 3.649, -10.016], [-4.782, 0.932, -10.081], [-4.798, -4.593, -10.077], [-1.615, 0.901, -10.017], [-3.185, -1.852, -10.046], [-9.554, -1.815, -10.064], [-4.78, 0.927, -8.13], [-6.384, -1.826, -8.12], [-7.977, -4.585, -8.094], [-4.782, -4.601, -8.109], [-3.179, -1.84, -8.092], [-9.552, -1.831, -8.106], [-3.176, 3.669, -8.072], [-1.602, 0.918, -8.059], [-11.149, -2.759, -7.464], [-4.79, -2.755, -7.48], [-9.552, -5.525, -7.441], [-6.377, -5.513, -7.471], [-6.376, 0.008, -7.477], [-7.965, -2.747, -7.462], [-4.78, 2.758, -7.456], [-3.197, -0.001, -7.455], [-7.969, -2.755, -5.506], [-6.377, 0.003, -5.516], [-4.784, 2.759, -5.504], [-6.377, -5.519, -5.512], [-4.787, -2.759, -5.516], [-3.195, -0.001, -5.502], [-9.561, -5.522, -5.492], [0.004, 0.001, -5.505], [-9.565, -1.836, -4.871], [-4.783, -4.6, -4.876], [-3.192, -1.843, -4.872], [-7.968, -4.597, -4.87], [-6.376, -1.836, -4.873], [-4.786, 0.92, -4.869], [-3.189, 3.682, -4.869], [-1.595, 0.917, -4.869], [-9.565, -1.841, -2.917], [-4.783, -4.602, -2.917], [-3.188, -1.841, -2.917], [-7.971, -4.602, -2.917], [-6.377, -1.841, -2.917], [-4.783, 0.92, -2.917], [-3.188, 3.682, -2.917], [-1.594, 0.92, -2.917], [-7.971, -2.761, -2.277], [-6.377, 0.0, -2.277], [-4.783, 2.761, -2.277], [-6.377, -5.522, -2.277], [-4.783, -2.761, -2.277], [-3.188, 0.0, -2.277], [-9.565, -5.522, -2.277], [0.0, 0.0, -2.277], [-7.971, -2.761, -0.32], [-6.377, 0.0, -0.32], [-4.783, 2.761, -0.32], [-6.377, -5.522, -0.32], [-4.783, -2.761, -0.32], [-3.188, 0.0, -0.32], [-9.565, -5.522, -0.32], [0.0, 0.0, -0.32], [-9.565, -1.841, 0.32], [-4.783, -4.602, 0.32], [-3.188, -1.841, 0.32], [-7.971, -4.602, 0.32], [-6.377, -1.841, 0.32], [-4.783, 0.92, 0.32], [-3.188, 3.682, 0.32], [-1.594, 0.92, 0.32], [-9.565, -1.841, 2.277], [-4.783, -4.602, 2.277], [-3.188, -1.841, 2.277], [-7.971, -4.602, 2.277], [-6.377, -1.841, 2.277], [-4.783, 0.92, 2.277], [-3.188, 3.682, 2.277], [-1.594, 0.92, 2.277], [-7.971, -2.761, 2.917], [-6.377, 0.0, 2.917], [-4.783, 2.761, 2.917], [-6.377, -5.522, 2.917], [-4.783, -2.761, 2.917], [-3.188, 0.0, 2.917], [-9.565, -5.522, 2.917], [0.0, 0.0, 2.917], [-7.97, -2.756, 4.871], [-6.373, 0.001, 4.865], [-4.766, 2.764, 4.868], [-6.376, -5.512, 4.873], [-4.774, -2.757, 4.872], [-3.173, 0.006, 4.87], [-9.555, -5.514, 4.869], [0.01, 0.002, 4.873], [-9.562, -1.83, 5.513], [-4.775, -4.601, 5.503], [-3.169, -1.836, 5.496], [-7.97, -4.592, 5.526], [-6.376, -1.84, 5.502], [-4.774, 0.92, 5.496], [-3.173, 3.685, 5.528], [-1.577, 0.933, 5.514], [-6.373, -1.836, 7.453], [-3.144, -1.832, 7.444], [-4.762, 0.913, 7.442], [-1.556, 0.954, 7.466], [-9.561, -1.81, 7.463], [-4.764, -4.594, 7.456], [-7.978, -4.584, 7.487], [-3.149, 3.676, 7.49], [-4.756, -2.736, 8.035], [-3.147, 0.021, 8.054], [-6.354, -0.002, 8.092], [-6.371, -5.492, 8.102], [-4.745, 2.743, 8.1], [-7.985, -2.734, 8.119], [-11.134, -2.758, 8.125], [-1.571, 2.767, 8.192], [-3.081, 0.022, 9.984], [-4.688, -2.73, 9.971], [-6.393, -0.022, 10.051], [-6.367, -5.377, 10.058], [-4.765, 2.717, 10.051], [0.003, 0.032, 10.07], [-8.042, -2.753, 10.072], [-9.496, -5.538, 10.215], [-4.726, -4.547, 10.589], [-3.11, -1.811, 10.565], [-4.735, 0.836, 10.671], [-6.377, -1.902, 10.614], [-9.594, -1.712, 10.76], [-3.174, 3.684, 10.759], [-7.96, -4.531, 10.78], [-1.537, 0.9, 10.804], [-2.668, -1.024, 12.3], [-4.644, -3.924, 12.405], [-6.258, -2.396, 12.32], [-4.632, 0.472, 12.431], [-6.785, -6.928, 12.479], [-3.553, 3.814, 12.494], [-7.634, -4.373, 12.766], [-1.03, 0.724, 12.828], [-6.524, -0.447, 13.324], [-5.514, 2.42, 13.317], [-4.484, -1.759, 13.663], [-3.282, 1.817, 13.722], [-5.634, -5.527, 13.818], [-10.075, -3.2, 13.829], [-9.396, -5.343, 13.986], [-8.108, -2.09, 14.141], [-2.868, -0.373, 14.443], [-3.984, -4.013, 14.575], [-6.17, -3.171, 14.639], [-7.593, -6.43, 14.676], [-4.099, 4.073, 14.714], [-5.026, 0.502, 14.869], [-2.949, -2.345, 15.693], [-1.762, 1.192, 15.578], [-7.216, -0.469, 15.71], [-8.311, -3.964, 15.474], [-4.059, 2.146, 16.016], [-10.974, -2.722, 16.012], [-5.19, -1.492, 15.961], [-6.351, -4.996, 16.008], [-4.72, -3.622, 16.775], [-3.52, -0.077, 16.753], [-9.096, -1.68, 16.577], [-2.311, 3.44, 16.591], [-5.731, 0.919, 17.261], [-1.354, -1.212, 17.272], [-6.892, -2.589, 17.188], [-8.098, -6.027, 17.205], [-3.065, -2.464, 18.029], [-1.818, 0.991, 17.946], [-7.434, -0.412, 17.976], [-8.609, -3.831, 17.865], [-3.855, 2.055, 18.308], [-10.659, -2.784, 18.31], [-5.104, -1.372, 18.295], [-6.288, -4.859, 18.323], [-4.141, -4.024, 19.239], [-2.962, -0.524, 19.196], [-8.538, -1.933, 19.17], [-1.732, 2.943, 19.143], [-5.01, 0.537, 19.528], [-3.793, 3.967, 19.544], [-6.19, -2.921, 19.516], [-7.381, -6.377, 19.559], [-5.499, 2.699, 20.314], [-1.105, 0.633, 20.236], [-6.703, -0.778, 20.284], [-7.89, -4.19, 20.26], [-3.29, 1.674, 20.767], [-10.081, -3.17, 20.807], [-4.51, -1.811, 20.779], [-5.7, -5.241, 20.81], [-4.028, -3.944, 21.575], [-2.837, -0.508, 21.506], [-8.4, -1.883, 21.531], [-9.545, -5.325, 21.501], [-5.184, 0.504, 21.842], [-3.985, 4.017, 21.861], [-6.342, -2.957, 21.88], [-7.505, -6.399, 21.904], [-2.936, -2.39, 22.837], [-1.652, 1.001, 22.671], [-7.311, -0.375, 22.786], [-8.465, -3.764, 22.79], [-4.057, 2.055, 22.957], [-10.796, -2.786, 23.154], [-5.208, -1.415, 23.052], [-6.416, -4.855, 23.144], [-4.696, -3.669, 23.911], [-3.491, -0.083, 23.801], [-9.161, -1.513, 23.98], [-2.317, 3.331, 23.75]]}}], "notes_on_the_results": {"notes": ["the search could add or remove atoms at the chemical potentials given, as if from a reservoir, and the interface energy includes what that gained; had the two crystals been their only source, with pure elements left over, the same cells would give 2.20 J/m², or less if those elements reacted in turn"]}, "run_times": ["structure search with the learned potential PET-MAD (250 atoms): 1,162 s on 16 vCPUs (AMD EPYC).", "r²SCAN relaxation in our DFT code (250 atoms): 588 s on 16 vCPUs (AMD EPYC).", "r²SCAN single point in our DFT code (250 atoms): 4,169 s on 16 vCPUs (Intel Xeon)."]}